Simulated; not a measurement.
{"formula": "MgCo2Sn4", "space_group": "R-3m", "property": "orbital make-up of the electronic states", "method": {"name": "r²SCAN, with Löwdin's projections of the states", "program": "our DFT code", "known_error": "In our tests on 61 crystals, our DFT code and VASP agreed within 0.05 eV on a centre and 1 point on a share nine times in ten, but another choice of orbitals often changes a share by 10 to 60% of itself, and typically moves a centre by 0.1 eV, or by 0.3 for an early metal's d and 0.7 for a metal's p."}, "notes": ["Our DFT code projects the states on free atoms' orbitals, made orthogonal by Löwdin's method, and our own script averages over energy, so counts and shares are approximate.", "A shell's centre is the mean energy of the middle 80% of its filled states, over all its element's atoms, and its marks are the means around their 10% and 90% points. Its count includes its share of the bonds, so a formally empty shell has one too.", "Energies are from the Fermi level, and states are counted down to −12 eV, or −17 for Sn 5s and Sn 5p. A shell may have gaps between its marks, so its centre is a mean and needn't be a level. Weight in a distant band can pull a mark far out, and the centre too.", "Densities of states are of both spins, and are converged to about 5%, except beside narrow peaks and in dips. Those at the Fermi level are averaged over about 0.1 eV, so beside a steep edge they take in its tail.", "The rest of the states lies in shells that aren't named, such as most elements' outer s, or in no orbital, as between the atoms. Most metals' empty p shells aren't projected on, so their neighbours' counts and shares take in part of that weight.", "These states are calculated without spin–orbit coupling, which would split Sn 5p.", "The remaining notes are on the crystal's structure and ground state.", "r²SCAN puts the magnetic metals Cr, Fe and Co too low in energy beside many of their compounds, so one that has been made can seem unstable, most of all where that element is among its competing phases. r²SCAN puts grey tin, the reference for Sn, about 0.1 eV per atom too far below white tin, the metal (against the real difference in Mehl et al., arXiv:2010.07168). So a metal's formation energy can be about 0.1 eV too high for each Sn atom, as our fit to measured intermetallics also finds, with a wide scatter. That changes its energy above the hull only where elemental Sn is a competing phase."], "structure": {"cell": {"a": 4.248, "c": 27.127}, "sites": [["Mg", "3a", 0, 0, 0], ["Co", "6c", 0, 0, 0.1002], ["Sn", "6c", 0, 0, 0.1996], ["Sn", "6c", 0, 0, 0.3988]], "relaxed_in": "r²SCAN", "starting_structure": "a calculated one from the Alexandria database"}, "values": {"filled_shells": {"Co 3d": {"electrons_per_atom": 8.1, "centre_eV": -1.34, "lower_mark_eV": -2.9, "upper_mark_eV": -0.5}, "Sn 5s": {"electrons_per_atom": 1.5, "centre_eV": -7.52, "lower_mark_eV": -10.3, "upper_mark_eV": -3.3}, "Sn 5p": {"electrons_per_atom": 2.8, "centre_eV": -3.27, "lower_mark_eV": -7.7, "upper_mark_eV": -0.7}}, "states_at_the_fermi_level_per_eV_per_atom": 0.49, "mean_states_per_eV_per_atom_in_ranges_from_the_fermi_level": {"−1.5 to 0 eV": 1.29, "−0.3 to 0 eV": 0.58, "0 to 0.3 eV": 0.47, "0 to 1.5 eV": 0.38}, "shares_at_the_fermi_level_percent": {"Co 3d": 50, "Sn 5p": 39, "Sn 5s": 4, "the rest": 7}, "states_at_the_fermi_level_per_eV_per_atom_of_its_element": {"Co 3d": 0.86, "Sn 5s": 0.034, "Sn 5p": 0.34}}, "ground_state": {"method": "r²SCAN", "program": "our DFT code", "energy_above_hull_meV_per_atom": 72, "magnetic_order": "none"}, "notes_on_the_results": {"notes": ["Within 1.5 eV of the Fermi level the density of states, per eV and atom and averaged over about 0.1 eV, is highest (3.16) at −1.10 eV. It stays above half of that from −1.28 to −0.98 eV. Within 1.5 eV of the Fermi level it is lowest (0.24) at +1.00 eV."]}, "run_times": {"this_property": ["Our DFT code, r²SCAN single point with density of states (7 atoms, 10×10×10 k-mesh, 18×18×18 k-mesh for the density of states): 34 s on 16 vCPUs (AMD EPYC)."]}}